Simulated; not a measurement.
{"formula": "C6H6Cl2N2Pt", "space_group": "P2_1/c", "property": "relaxed structure and formation energy", "method": {"name": "r²SCAN+rVV10", "program": "dft", "known_error": "On molecular and organic crystals with hydrogen in our tests, none with a Hubbard U, it put 14 formation energies 0.1 eV per atom below their measured enthalpies, and made volumes 5% too small, on average. Its competing phases and elements may have used any of our builds. Put on one zero, their energies agreed within 0.13 meV per atom in nine of ten, but about one magnetic run in fifty ended in another state."}, "notes": ["The values with spin–orbit coupling rest on a further run, with no atom moved. All the others leave it out.", "The hull is built from a list of measured and predicted phases of these elements, in the same method. Most of those were relaxed by a learned potential and then loosely by DFT, which in a few left the potential's cell as it was.", "In our tests the cohesive energies of 22 transition metals missed by 0.4 eV per atom on average, and a compound carries its elements' errors in proportion.", "The formation energy leaves out zero-point energy, which matters with so much hydrogen, and in our tests those of compounds rich in N–H bonds lay 0.06 to 0.19 eV per atom below their measured enthalpies.", "The cohesive energy is relative to free atoms, and not to free molecules.", "An organic compound can lie far above the hull and still keep, since its bonds change only over high barriers.", "The groups are judged by their atoms' distances, and leave out bonds to metals.", "A label such as C1 counts that element's sites, in the structure's order.", "The formation energy is relative to fcc Pt, graphite, N₂ molecules, H₂ molecules and Cl₂ molecules.", "Our list of phases has no other structure of this formula, so none was compared.", "In a crystal of molecules, the gap in r²SCAN+rVV10 was typically 35 to 45% narrower than by G₀W₀ in our tests.", "With spin–orbit coupling a gap in r²SCAN+rVV10 is usually too narrow, so it needn't be nearer the real one than the gap without."], "caution": "Some of these results are doubtful; see the notes after them.", "structure": {"cell": {"a": 7.375, "b": 10.963, "c": 11.653, "beta": 121.73}, "sites": [["Pt", "4e", 0.1512, 0.0162, 0.3782], ["C", "4e", 0.0873, 0.2208, 0.4968], ["C", "4e", 0.229, 0.1465, 0.6116], ["C", "4e", 0.3112, 0.179, 0.745], ["C", "4e", 0.4106, 0.5385, 0.1753], ["C", "4e", 0.4506, 0.0999, 0.8465], ["C", "4e", 0.4992, -0.0102, 0.8106], ["N", "4e", 0.0362, 0.1767, 0.3808], ["N", "4e", 0.2804, 0.0383, 0.5776], ["H", "4e", 0.0278, 0.1917, 1.0069], ["H", "4e", 0.0643, 0.7272, 0.2039], ["H", "4e", 0.2627, 0.235, 0.2666], ["H", "4e", 0.3923, 0.0742, 0.1134], ["H", "4e", 0.4429, 0.6232, 0.1418], ["H", "4e", 0.479, 0.6241, 0.5483], ["Cl", "4e", 0.0103, 0.5141, 0.3521], ["Cl", "4e", 0.2928, 0.6757, 0.8927]], "relaxed_in": "r²SCAN+rVV10", "before_relaxation": {"source": "a measured one from the Crystallography Open Database", "space_group": "P2_1/c", "cell": {"a": 7.572, "b": 11.178, "c": 11.787, "beta": 122.18}, "sites": [["Pt", "4e", 0.1441, 0.0203, 0.3766], ["C", "4e", 0.0813, 0.2237, 0.4898], ["C", "4e", 0.225, 0.1532, 0.6063], ["C", "4e", 0.3079, 0.1867, 0.7385], ["C", "4e", 0.4094, 0.5268, 0.175], ["C", "4e", 0.4458, 0.112, 0.8393], ["C", "4e", 0.4957, 0.0045, 0.8054], ["N", "4e", 0.0307, 0.1797, 0.3762], ["N", "4e", 0.2756, 0.0467, 0.5753], ["H", "4e", 0.029, 0.2, 0.998], ["H", "4e", 0.061, 0.713, 0.198], ["H", "4e", 0.2702, 0.2408, 0.2586], ["H", "4e", 0.4106, 0.047, 0.1273], ["H", "4e", 0.4433, 0.6002, 0.1541], ["H", "4e", 0.4954, 0.6332, 0.5713], ["Cl", "4e", 0.0177, 0.5152, 0.3513], ["Cl", "4e", 0.2845, 0.6671, 0.8957]]}}, "values": {"formation_energy_eV_per_atom": -0.181, "energy_above_hull_meV_per_atom": 226, "cohesive_energy_eV_per_atom": 4.81, "band_gap_eV": 2.01, "gap_is_direct": true, "least_direct_gap_eV": 2.01, "density_g_per_cm3": 3.08, "volume_Å3_per_atom": 11.78, "magnetic_order": "none", "formation_energy_with_spin_orbit_eV_per_atom": -0.179, "band_gap_with_spin_orbit_eV": 1.83, "least_direct_gap_with_spin_orbit_eV": 1.83, "covalent_groups_of_non_metals_per_formula_unit": {"C6H6N2": 1}, "dimensions_of_bonding": 0, "is_polar": false, "nearest_neighbours_Å": {"N–H": 1.03, "C–H": 1.08, "C–N": 1.29, "Pt–N": 1.96, "H–Cl": 2.22, "Pt–Cl": 2.29}, "neighbours": {"Pt": "2 N at 1.96 and 2.01 Å (80° apart) and 2 Cl at 2.29 and 2.32 Å [PtN₂Cl₂ square, angles 80 to 96°]", "C1 and C4": "1 H at 1.08 to 1.09 Å, 1 N at 1.29 to 1.33 Å and 1 C at 1.39 to 1.44 Å (N–C–C 116 to 122°)", "C2": "1 N at 1.37 Å and 2 C at 1.39 and 1.44 Å", "C3, C5 and C6": "1 H at 1.08 Å and 2 C at 1.39 Å (C–C–C 119 to 120°)", "N1": "1 H at 1.03 Å, 1 C at 1.29 Å and 1 Pt at 1.96 Å (C–N–Pt 118°)", "N2": "2 C at 1.33 and 1.37 Å (119° apart) and 1 Pt at 2.01 Å", "H1, H3, H4, H5 and H6": "1 C at 1.08 to 1.09 Å", "H2": "1 N at 1.03 Å, facing 1 Cl at 2.22 Å (N–H···Cl 176°)", "Cl1": "1 Pt at 2.29 Å", "Cl2": "1 H at 2.22 Å (bonded to another atom) and 1 Pt at 2.32 Å"}, "lowest_mixture_of_other_formulas": [{"formula": "NH4Cl", "space_group": "P-43m", "share_of_atoms": 0.441, "formation_energy_eV_per_atom": -0.706, "structure_is_from": "the Materials Project"}, {"formula": "C", "share_of_atoms": 0.353}, {"formula": "(NH4)2PtCl6", "space_group": "P2_1/c", "share_of_atoms": 0.125, "formation_energy_eV_per_atom": -0.754, "structure_is_by_analogy": true}, {"formula": "Pt", "share_of_atoms": 0.051}, {"formula": "N2", "space_group": "P4_2/mnm", "share_of_atoms": 0.029, "formation_energy_eV_per_atom": -0.047, "structure_is_from": "the Materials Project"}], "energy_above_that_mixture_meV_per_atom": 226}, "measured": ["Measured at an unlisted temperature: a = 7.572 Å, b = 11.178 Å, c = 11.787 Å and β = 122.18° (Pinter et al., Inorganic Chemistry, 2013; COD 4334494). The relaxed volume is 5.1% smaller. In the measured cell, the relaxed fractional coordinates put every atom but H within 0.18 Å of its measured place, and every H within 0.34 Å. A measured place of H is often rough, above all where it was found with X-rays, which hardly see H and put it too near the atom that it is bonded to.", "Measured: volume 12.42 Å³/atom (293 K, diffraction)."], "notes_on_the_results": {"notes": ["DFT reaches this structure both by itself and after a learned potential has taken the relaxation's first steps. No distortion of lower symmetry was looked for, except any that an order of spins or orbitals brings, so the crystal may be unstable against one.", "Its volume ends 5% smaller than in the measured structure from which it began. The calculation leaves out thermal and zero-point expansion.", "The strongest bonds, judged by their lengths, form separate PtC₆N₂H₆Cl₂ groups, and the shortest contact between those is H–Cl at 2.22 Å. Between atoms other than H it is N–Cl at 3.25 Å.", "The relaxed crystal is itself among the listed phases, and the Materials Project or the COD lists a sample in its space group.", "No moments survive from a start with parallel spins.", "The band gap is direct, at Γ.", "Its band edges weren't searched for again with spin–orbit coupling, so its gap with that may be too wide."]}, "run_times": {"relaxation_and_ground_state": ["The learned potential PET-MAD, first guess at the structure, which DFT may not use (68 atoms): 25 s on 4 vCPUs (Intel Xeon).", "r²SCAN+rVV10 single point, 3 runs (68 atoms, 12 k-points): from 15 s to 31 s (spin-polarised) on 16 vCPUs (Intel Xeon), summing to 76 s.", "r²SCAN+rVV10 relaxation, 4 runs (68 atoms): from 40 s (12 k-points, 8 steps) to 71 s (48 k-points, 2 steps) on 16 vCPUs (Intel Xeon), summing to 3.7 min.", "r²SCAN+rVV10 single point with band energies, 2 runs (68 atoms, 12 k-points): 15 s (bands at 50 k-points) and 22 s (bands at 5 k-points) on 16 vCPUs.", "r²SCAN+rVV10+SOC single point with band energies (68 atoms, 12 k-points, bands at 13 k-points): 52 s on 16 vCPUs (Intel Xeon).", "Together these used 1.8 vCPU-hours."]}}